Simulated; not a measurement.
{"formula": "Cd4ZnTe5", "space_group": "R3m", "property": "point defect", "of": {"defect": "Te on Zn's site"}, "method": {"name": "r²SCAN+rVV10 supercell at one k-point, searched from several starting structures in PBEsol, corrected for its size, and set against HSE06's band edges", "program": "VASP 6.6.1, with our DFT code for the band edges and the permittivity, and pydefect 0.10.1 for the correction", "known_error": "This sort of defect wasn't checked systematically, but donors' levels deeper than 0.1 eV were 0.4 eV from measured ones on average, and anion vacancies' 0.6 eV; formation energies were 0.5 eV off for Schottky and Frenkel pairs, nearly all in halides, and a like calculation of neutral oxygen vacancies was 0.8 eV off."}, "notes": ["Charges from +4 to −2 were calculated, in a supercell of 70 atoms whose images lie 12.0 Å apart. There, at one mean-value k-point, away from Γ, VASP relaxed 29 defect structures with PBEsol, and then, with r²SCAN+rVV10, the best at each charge that the defect held. A relaxation stops, often at its first step in the second functional, once it is predicted to gain under 4 meV more in the first or 8 meV in the second, and that gain is counted. One that runs out of steps may have up to 50 meV left. The size correction (after Kumagai and Oba) uses a static permittivity of 10.5 to 10.7 by axis.", "The remaining notes are on the crystal's structure and ground state.", "Without spin–orbit coupling, a narrow gap in r²SCAN+rVV10 of a compound of Sb, Te, Hg or Tl can be too wide as well as too narrow.", "With spin–orbit coupling a gap in r²SCAN+rVV10 is usually too narrow, so it needn't be nearer the real one than the gap without."], "caution": "Some of these results are doubtful; see the notes after them.", "values": {"host_band_gap_eV": 1.57, "stable_charges": [2, 1, 0, -1, -2], "transition_levels": [{"charges": "+2/+1", "above_valence_band_eV": 0.03, "below_conduction_band_eV": 1.54}, {"charges": "+1/0", "above_valence_band_eV": 0.29, "below_conduction_band_eV": 1.28}, {"charges": "0/-1", "above_valence_band_eV": 1.25, "below_conduction_band_eV": 0.32}, {"charges": "-1/-2", "above_valence_band_eV": 1.36, "below_conduction_band_eV": 0.21}], "formation_energy_with_fermi_level_at_valence_band_top_eV": {"+2": 0.68, "+1": 0.71, "0": 1.0, "-1": 2.25, "-2": 3.61}, "formation_energy_with_fermi_level_in_mid_gap_eV": 1.0, "growth_for_these_energies": {"favours_the_defect": "most", "chemical_potentials_from_elements_at_0_K_eV": {"Te": 0.0, "Zn": -1.07}, "in_equilibrium_with": ["the phases into which the crystal would decompose, in its place", "elemental Te", "solid ZnTe from the Materials Project"]}, "opposite_growth": {"chemical_potentials_from_elements_at_0_K_eV": {"Te": -1.03, "Zn": -0.04}, "in_equilibrium_with": ["the phases into which the crystal would decompose, in its place", "elemental Cd", "solid CdTe from the Materials Project", "solid ZnTe from the Materials Project"], "adds_to_formation_energy_eV": 2.07}, "unpaired_electrons": {"+2": 0, "+1": 1, "0": 0, "-1": 1, "-2": 0}, "capture_of_a_carrier": {"charge_before": -1, "captures": "hole", "zero_phonon_line_eV": 1.25, "relaxation_energy_eV": 0.62, "mean_phonon_energy_meV": 10, "huang_rhys_factor": 59.2, "classical_barrier_to_nonradiative_capture_eV": 0.16, "emission_peak_if_radiative_eV": 0.63, "emission_width_at_300_K_eV": 0.42}}, "structure": {"cell": {"a": 4.543, "c": 55.94}, "sites": [["Cd", "3a", 0, 0, 0], ["Cd", "3a", 0, 0, 0.1969], ["Cd", "3a", 0, 0, 0.4015], ["Cd", "3a", 0, 0, 0.5985], ["Zn", "3a", 0, 0, 0.7997], ["Te", "3a", 0, 0, 0.1465], ["Te", "3a", 0, 0, 0.3512], ["Te", "3a", 0, 0, 0.5482], ["Te", "3a", 0, 0, 0.7526], ["Te", "3a", 0, 0, 0.9497]], "relaxed_in": "r²SCAN+rVV10", "starting_structure": "a calculated one from the Alexandria database"}, "ground_state": {"method": "r²SCAN+rVV10", "program": "our DFT code", "energy_above_hull_meV_per_atom": 14, "magnetic_order": "none"}, "notes_on_the_results": {"notes": ["Aligned by the mean electrostatic potential, HSE06's valence-band top lies 0.23 eV below r²SCAN+rVV10's, and its conduction-band bottom 0.21 eV above r²SCAN+rVV10's, whose gap is 1.14 eV with the supercell's settings. These values leave out spin–orbit coupling, which narrows the ground state's gap by 0.26 eV. Unless it is said below, a deep level stays put while those edges move, so its depth changes by that edge's shift.", "At a charge of +2, it has 4 Te at 2.85 to 3.05 Å, where Zn had 4 Te at 2.64 to 2.73 Å. At a charge of +1, with one unpaired electron and 73% of the atoms' spin on two Te, it has 3 Te at 2.84 to 3.00 Å, where Zn had 4 Te at 2.64 to 2.73 Å (of which 1 Te is now 3.49 Å away), and lies 0.6 Å off the site. At a charge of 0, it has 3 Te at 2.86 to 2.97 Å, where Zn had 4 Te at 2.64 to 2.73 Å (of which 1 Te is now 3.82 Å away), and lies 1.0 Å off the site. At a charge of −1, with one unpaired electron and 58% of the atoms' spin on one Te, it has 3 Te at 2.90 to 3.24 Å, where Zn had 4 Te at 2.64 to 2.73 Å (of which 1 Te is now 3.84 Å away), and lies 1.3 Å off the site, and 2 Te atoms have moved 0.6 to 0.7 Å away from the defect's site. At a charge of −2, it has 1 Cd at 2.83 Å and 2 Te at 2.85 to 3.08 Å, where Zn had 4 Te at 2.64 to 2.73 Å (of which 2 Te are now 3.64 to 3.92 Å away), and lies 1.6 Å off the site, and one Te atom has moved 1.2 Å away from the defect's site.", "These energies put the crystal 14 meV per atom above its competing phases of other formulas, which is within the functional's error, so it is taken as level with them, which narrows the chemical potentials' range or fixes them.", "At a charge of −1 the defect can capture a hole from the valence-band top, which frees 1.25 eV. The atoms then move, by 10.9 amu^½ Å in mass-weighted distance, and give 0.62 eV to phonons, so the emission peaks at 0.63 eV. Of that relaxation, 0.05 eV is the correction for the cell's size, mostly for the ions' polarisation beyond it. The motion and its forces are only those within the cell. By the forces that set off that motion, the phonons' mean energy is 10 meV, and so the Huang–Rhys factor is 59. That makes the band 0.19 eV wide at half its height in the cold, and 0.42 eV at 300 K. The two states' parabolas cross 0.16 eV up, which is the classical barrier to capture without light. Any error in HSE06's gap passes into these energies. Stiff modes rule the phonons' mean energy, so the Huang–Rhys factor is a lower bound. In our tests in GaN, this method's emission peaks were 0.15 to 0.9 eV too low.", "That near the valence-band top, and at so high a charge, (+2/+1) may not lie in the gap at all, given the error of the correction for the cell's size. That near the conduction-band bottom, and at so high a charge, (−1/−2) may not lie in the gap at all, given the error of the correction for the cell's size.", "The level (+2/+1) lies inside r²SCAN's own valence band, and would leave the gap if it moved with that edge to HSE06's. The level (−1/−2) lies inside r²SCAN's own conduction band, and would leave the gap if it moved with that edge to HSE06's. The charge −1 is stable by only 0.06 eV, which is within this method's error, so it may not be stable at all. Only the nearest neighbours are listed, so longer bonds may be left out."]}, "run_times": {"this_property": ["Our DFT code, r²SCAN single point, 2 runs (10 atoms): 5 s (25 k-points) and 25 s (128 k-points) on 4 vCPUs.", "Our DFT code, r²SCAN single point with band energies (10 atoms, 25 k-points, bands at 35 k-points): 5 s on 16 vCPUs (AMD EPYC).", "Our DFT code, r²SCAN single point with band energies, 2 runs (10 atoms): 9 s (64 k-points, bands at 4 k-points) and 12 s (25 k-points, bands at 7 k-points) on 4 vCPUs (Intel Xeon 6975P-C).", "Our DFT code, HSE06 single point with band energies (10 atoms, 49 k-points, bands at 1 k-point): 85 s on 16 vCPUs (AMD EPYC).", "Our DFT code, r²SCAN DFPT Γ-point phonons, permittivity and Born charges with their ground state (10 atoms, 100 k-points, 200-point k-mesh for the density and further k-points of its own for the field's response): 9 s on one H100 GPU.", "pydefect, finite-size charge corrections, 28 runs: 2 to 3 s each on 4 vCPUs (AMD EPYC), summing to 68 s.", "Its runs, timed or not, include those on the perfect crystal, and any on an element, but not those behind its hull of competing phases."]}}